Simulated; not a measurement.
{"formula": "Bi2Ge2S5", "space_group": "P-3m1", "property": "quasiparticle band gap", "method": {"name": "G₀W₀ from r²SCAN, without phonons or spin–orbit coupling, but for the values that name the coupling", "program": "dft", "known_error": "In our tests on nine simple compounds of Tl, Pb or Bi, G₀W₀ from r²SCAN was 0.3 eV too wide on average with spin–orbit coupling."}, "notes": ["For the gap with spin–orbit coupling, each band edge is moved as the coupling moves it in r²SCAN.", "The DFT code gives the quasiparticle levels, and our own scripts extrapolate them in plane waves and k-points and interpolate them onto a denser mesh of k-points.", "Coordinates of k are in the reciprocal axes of the conventional cell.", "The remaining notes are on the crystal's structure and ground state.", "The ground state's two gaps alone don't show whether spin–orbit coupling has inverted the bands."], "structure": {"cell": {"a": 3.925, "c": 15.657}, "sites": [["Bi", "2c", 0, 0, 0.3154], ["Ge", "2d", "1/3", "2/3", 0.0971], ["S", "1a", 0, 0, 0], ["S", "2d", "1/3", "2/3", 0.4099], ["S", "2d", "1/3", "2/3", 0.8074]], "relaxed_in": "r²SCAN+rVV10", "starting_structure": "a calculated one, made by putting other elements into a structure from the Materials Project or the Crystallography Open Database and relaxing it with the learned potential PET-OMat"}, "values": {"band_gap_eV": 1.01, "gap_type": "indirect", "valence_top_at": "near k = (0, 0.38, 0.39)", "conduction_bottom_at": "Γ", "least_direct_gap_eV": 1.07, "least_direct_gap_at": "Γ", "numerical_error_eV": 0.06, "quasiparticle_weight_at_valence_top": 0.76, "quasiparticle_weight_at_conduction_bottom": 0.78, "gap_between_the_same_states_in_r²SCAN_eV": 0.74, "gap_between_the_same_states_with_bare_exchange_eV": 4.8, "band_gap_with_spin_orbit_eV": 0.66, "least_direct_gap_with_spin_orbit_eV": 0.76}, "ground_state": {"method": "r²SCAN+rVV10", "program": "dft", "energy_above_hull_meV_per_atom": 85, "band_gap_eV": 0.71, "band_gap_with_spin_orbit_eV": 0.37, "magnetic_order": "none"}, "notes_on_the_results": {"notes": ["G₀W₀ starts from r²SCAN without rVV10, whose gap on this structure is 0.74 eV.", "On 72 k-points, with the screening and the empty bands cut off at 100 eV, G₀W₀'s gap is an unconverged 0.82 eV. Extrapolating the mesh, from 36 and 72 points, changes that by +0.03 eV. Extrapolating the basis, by runs with harder PAW files and cutoffs of up to 260 eV on a coarser mesh, and by a remainder that is fitted to higher cutoffs in small cells, changes it by +0.16 eV. An edge lies between the mesh's points, where the correction is interpolated. The numerical error is about ±0.06 eV, mostly from the basis.", "With the coupling, r²SCAN's least direct gap is 0.50 eV. Its bands are taken not to be inverted, since the states on the gap's two sides don't exchange their weights on the elements."]}, "run_times": {"this_property": ["G₀W₀@r²SCAN quasiparticle energies with their ground state, 4 runs (9 atoms): from 11 s (4 k-points, 518 bands, 100 eV screening cutoff) to 33 s (4 k-points, 1,057 bands, 165 eV screening cutoff) on 4 vCPUs (Intel Xeon), summing to 98 s.", "G₀W₀@r²SCAN quasiparticle energies with their ground state, 2 runs (9 atoms): 26 s (4 k-points, 2,041 bands, 260 eV screening cutoff) and 36 s (72 k-points, 518 bands, 100 eV screening cutoff) on 16 vCPUs.", "r²SCAN+rVV10 single point with band energies (9 atoms, 144 k-points, bands at 13 k-points): 7 s on 4 vCPUs (Intel Xeon 6975P-C).", "r²SCAN single point (9 atoms, 72 k-points): 7 s on 4 vCPUs (Intel Xeon Platinum 8375C).", "r²SCAN single point (9 atoms, 225 k-points): 8 s on 4 vCPUs (AMD EPYC).", "r²SCAN single point with band energies, 5 runs (9 atoms): from 4 s (98 k-points, bands at 9 k-points) to 16 s (144 k-points, bands at 96 k-points) on 4 vCPUs, summing to 42 s.", "r²SCAN+SOC single point with band energies (9 atoms, 98 k-points, with a search for the band edges over many further k-points): 27 s on 4 vCPUs (Intel Xeon Platinum 8175M).", "r²SCAN+SOC single point with band energies (9 atoms, 98 k-points, bands at 9 k-points): 16 s on 16 vCPUs (Intel Xeon).", "r²SCAN+rVV10 single point with band energies (9 atoms, 144 k-points, bands at 2 k-points): 6 s on 4 vCPUs (Intel Xeon).", "Together these used 34 vCPU-minutes."]}}